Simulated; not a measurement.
{"formula": "VMoIr2", "space_group": "P4/mmm", "property": "magnetic ground state among collinear orders", "method": {"name": "r²SCAN", "program": "dft", "known_error": "On metals of V to Ni other than oxides and halides in our tests, it told rightly whether a magnet has a net moment or is an antiferromagnet in 82 of 96, made strong magnets' net moments 14% too large on average, and gave moments to 13 of 22 that have no magnetic order. Its competing phases and elements may have used any of our builds. Put on one zero, their energies agreed within 0.13 meV per atom in nine of ten, but about one magnetic run in fifty ended in another state."}, "notes": ["The values leave out spin–orbit coupling."], "structure": {"cell": {"a": 3.865, "c": 3.806}, "sites": [["V", "1a", 0, 0, 0], ["Mo", "1c", 0.5, 0.5, 0], ["Ir", "2e", 0, 0.5, 0.5]], "relaxed_in": "r²SCAN", "starting_structure": "a calculated one from the Alexandria database"}, "values": {"magnetic_order": "none", "kind_of_order_is_decided_in_this_method": true, "net_moment_μB_per_formula_unit": 0.0}, "ground_state": {"method": "r²SCAN", "program": "dft", "energy_above_hull_meV_per_atom": 53}, "notes_on_the_results": {"notes": ["No lower state came from starting with parallel or opposed spins."]}}